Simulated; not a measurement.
{"formula": "Gd6RhCl10", "space_group": "P-1", "property": "relaxed structure and formation energy", "method": {"name": "r²SCAN+rVV10", "program": "dft", "known_error": "On compounds with a large volume per atom in our tests, it missed measured formation enthalpies by 0.06 eV per atom and volumes by 1.7% on average. Its competing phases and elements may have used any of our builds. Put on one zero, their energies agreed within 0.13 meV per atom in nine of ten, but about one magnetic run in fifty ended in another state."}, "notes": ["The hull is built from a list of measured and predicted phases of these elements, in the same method. Most of those were relaxed by a learned potential and then loosely by DFT, which in a few left the potential's cell as it was.", "In our tests the cohesive energies of 22 transition metals missed by 0.4 eV per atom on average, and a compound carries its elements' errors in proportion.", "A label such as Gd1 counts that element's sites, in the structure's order.", "The formation energy is relative to ferromagnetic hcp Gd, fcc Rh and Cl₂ molecules.", "Our list of phases has no other structure of this formula, so none was compared.", "Its gap is called direct or indirect in the zone of the magnetic cell, which is twice as large as the crystal's primitive cell and folds its bands.", "r²SCAN+rVV10 can choose the wrong magnetic order, or give one to a crystal that really has none."], "caution": "Some of these results are doubtful; see the notes after them.", "values": {"formation_energy_eV_per_atom": -2.213, "energy_above_hull_meV_per_atom": 21, "cohesive_energy_eV_per_atom": 4.84, "band_gap_eV": 0.19, "gap_is_direct": false, "least_direct_gap_eV": 0.28, "density_g_per_cm3": 4.9, "volume_Å3_per_atom": 27.95, "magnetic_order": "antiferromagnetic", "kind_of_order_is_decided_in_this_method": true, "net_moment_μB_per_formula_unit": 0.0, "dimensions_of_bonding": 3, "is_polar": false, "nearest_neighbours_Å": {"Gd–Rh": 2.63, "Gd–Cl": 2.67}, "neighbours": {"Gd1, Gd2 and Gd3": "1 Rh at 2.63 to 2.76 Å and 5 Cl at 2.67 to 2.92 Å", "Rh": "6 Gd (2 at 2.63, 2 at 2.69 and 2 at 2.76 Å) [octahedron, angles 87 to 93°]", "Cl1, Cl2 and Cl3": "3 Gd at 2.77 to 2.86 Å", "Cl4": "2 Gd at 2.67 and 2.72 Å (87° apart)", "Cl5": "4 Gd (1 at 2.87, 1 at 2.88 and 2 at 2.92 Å)"}, "shortest_distances_of_other_pairs_Å": {"Gd–Gd": 3.7}, "lowest_mixture_of_other_formulas": [{"formula": "GdCl2", "space_group": "R3m", "share_of_atoms": 0.882, "formation_energy_eV_per_atom": -2.429, "structure_is_from": "Alexandria"}, {"formula": "GdRh", "space_group": "Pm-3m", "share_of_atoms": 0.118, "formation_energy_eV_per_atom": -0.774, "structure_is_from": "the Materials Project"}], "energy_above_that_mixture_meV_per_atom": 21}, "structure": {"cell": {"a": 7.123, "b": 8.847, "c": 8.781, "alpha": 110.52, "beta": 108.3, "gamma": 96.9}, "sites": [["Gd", "2i", 0.0185, 0.8937, 0.6872], ["Gd", "2i", 0.1391, 0.7465, 0.0535], ["Gd", "2i", 0.3918, 0.2057, 0.1625], ["Rh", "1a", 0, 0, 0], ["Cl", "2i", 0.0968, 0.8341, 0.3744], ["Cl", "2i", 0.1869, 0.6339, 0.7315], ["Cl", "2i", 0.2569, 0.4572, 0.0771], ["Cl", "2i", 0.3786, 0.2884, 0.4814], ["Cl", "2i", 0.4411, 0.0774, 0.8268]], "relaxed_in": "r²SCAN+rVV10", "before_relaxation": {"source": "a guess, made by putting other elements into another crystal's structure, and relaxing or resizing it with learned potentials", "space_group": "P-1", "cell": {"a": 7.197, "b": 8.948, "c": 8.95, "alpha": 109.75, "beta": 106.6, "gamma": 96.93}, "sites": [["Gd", "2i", 0.0292, 0.8922, 0.6879], ["Gd", "2i", 0.14, 0.7543, 0.0559], ["Gd", "2i", 0.3688, 0.1965, 0.1486], ["Rh", "1a", 0, 0, 0], ["Cl", "2i", 0.096, 0.8432, 0.3735], ["Cl", "2i", 0.2129, 0.6482, 0.7478], ["Cl", "2i", 0.2386, 0.4577, 0.086], ["Cl", "2i", 0.3479, 0.2928, 0.4621], ["Cl", "2i", 0.4498, 0.0725, 0.8268]]}}, "notes_on_the_results": {"notes": ["DFT reaches this structure both by itself and after a learned potential has taken the relaxation's first steps. No distortion of lower symmetry was looked for, except any that an order of spins or orbitals brings, so the crystal may be unstable against one.", "Through its 5 Cl, Gd1 shares edges with 2 Gd, and corners with 6 Gd (Gd–Cl–Gd 84 to 177°). Through its 5 Cl, Gd2 shares edges with 2 Gd, and corners with 7 Gd (Gd–Cl–Gd 84 to 177°). Through its 5 Cl, Gd3 shares edges with 3 Gd, and corners with 5 Gd (Gd–Cl–Gd 84 to 170°). That count leaves out Rh.", "In r²SCAN+rVV10, a gap as narrow as this crystal's is often half the real one, or less."]}, "run_times": {"relaxation_and_ground_state": ["The learned potential PET-OMat, first guess at the structure, which DFT may not use (17 atoms): 9 s on 4 vCPUs (Intel Xeon).", "r²SCAN+rVV10 single point, 52 runs (spin-polarised): from 11 s (17 atoms, 36 k-points, light settings) to 2.5 min (34 atoms, 126 k-points) on 16 vCPUs, summing to 29 min.", "r²SCAN+rVV10 relaxation, 6 runs (spin-polarised): from 36 s (17 atoms, 36 k-points, 5 steps) to 1.9 min (17 atoms, 96 k-points, 5 steps) on 16 vCPUs, summing to 7.3 min.", "r²SCAN+rVV10 single point with band energies, 2 runs (34 atoms, 126 k-points, spin-polarised): 2.3 min (bands at 52 k-points) and 3.1 min (bands at 108 k-points) on 16 vCPUs (AMD EPYC).", "Together these used 11 vCPU-hours."]}}